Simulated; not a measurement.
{"material": "amorphous SiO₂/largely crystalline HfO₂ with an oxide layer of 75% Mo and 25% Dy", "family": "dipole layers between amorphous silica and largely crystalline hafnia", "design": {"dopant": "Mo", "codopant": "Dy", "share": 25}, "added_cations_1e14_per_cm2": {"Dy": 1.81, "Mo": 5.44}, "method": "Learned potentials made this structure. NEP89 quenched the two films, and PET-MAD relaxed them, and then, with every mass set to 25 u, melted the middle of the stack at 5000 K, held it at 3200 K for 4.5 ps, cooled it to 1400 K in 9 ps and then to 100 K, and relaxed it. r²SCAN in our DFT code at 500 eV (PAW, Γ point, dipole correction) then relaxed it for up to 12 steps, towards 0.12 eV/Å. Atoms tagged 0 stayed where the potentials put them, and those tagged 2 moved as one body. The undoped stacks' and crystalline oxides' values were calculated beforehand in our DFT code, with the same PAW files. A threshold shift is the vacuum step of a blank, which is the same stack with a layer of HfO₂, less this stack's. The learned potential is poor for open 4f shells, so it melted Y in place of Dy, and only the DFT relaxation tells the two apart. There Dy is trivalent, with its 4f electrons held in the core, so their levels are left out of the gap.", "check_against_measurements": "This method missed its check: for six elements, differences between mean shifts were 0.32 V off, where 0.25 was allowed and predicting no change gives 0.44. That supports a large change's direction, and not its size. The other quantities are unchecked. Measured with Dy alone, in other stacks: about −0.25 V from a 1 nm cap, of which an unknown share reached the interface (Van Elshocht et al., Journal of Vacuum Science and Technology B 27, 209, 2009). No measured shift was compared for Mo.", "limits": "There is no silicon channel, gate metal or fixed charge, and the layer was put at the interface by hand. The potentials have no explicit long-range electrostatics. PET-MAD's energies favour large dipoles more than r²SCAN's do, so it probably exaggerates differences between layers. The slab's free faces can set its gap. The melt's height is fixed by an assumed volume for each oxide, which the added thickness mostly repeats.", "note": "This is one small glass. Its step scatters from glass to glass by 0.6 to 1.2 V, depending on the layer, so only the mean of many is a prediction. A state's shares are as our DFT code divides it among the atoms, and another division would give other shares.", "caution": "Some of these results are doubtful; see the notes after them.", "zero_of_the_shifts": "The blank only adds HfO₂ to HfO₂, which should shift nothing, yet its vacuum step lies 0.26 ± 0.05 V from that of the stack with no layer, for an unknown cause. So the zero of these shifts is unsure by about that much, and those from the blank were mostly more negative than the measured ones. This layer's mean shift is negative from the blank and positive from the stack with no layer, so the calculation doesn't show which way it moves a threshold.", "threshold_shift_of_all_cells_V": {"mean": -0.153, "standard_error": 0.077, "cells": 123, "mean_from_the_stack_with_no_layer": 0.105}, "r2SCAN": {"vacuum_step_hafnia_less_silica_eV": -0.534, "slab_gap_eV": 2.017, "highest_filled_state_shares": {"O": 0.95, "Si": 0.0, "Hf": 0.05, "Dy": 0.0, "Mo": 0.0}, "lowest_empty_state_shares": {"O": 0.38, "Si": 0.01, "Hf": 0.01, "Dy": 0.01, "Mo": 0.59}, "threshold_shift_V": -0.959, "largest_force_left_eV_per_angstrom": 0.114, "dopants": {"Dy": {"effective_coordination_number": 5.19, "oxygen_bond_angstrom": 2.236, "share_of_its_oxygens_on_Si": 0.27, "share_of_its_oxygens_on_Hf": 0.0}, "Mo": {"effective_coordination_number": 3.94, "oxygen_bond_angstrom": 1.782, "share_of_its_oxygens_on_Si": 0.12, "share_of_its_oxygens_on_Hf": 0.42}}, "Si_O_Si_bridges": 46, "oxygens_on_one_Si": 4, "O_O_bonds": 0}, "HSE06_on_that_structure": {"vacuum_step_hafnia_less_silica_eV": -0.566, "slab_gap_eV": 3.055}, "structure_from_the_learned_potentials": {"cell_angstrom": [10.5, 10.5, 30.0], "elements": "O Si Si O O Si Si O O Si O O Si O O O O O Si O O O O O O O O O Si O O Si O O O Si Si O O O Si O O O Si O O Si O O Si Si Si O Si O O O O Si O O Si Si Si O Si Si O O O O Hf Hf O Hf Hf O O O Hf Hf O O O O O O O O O O Hf O O O Hf Hf Hf O O O O O O Hf O Hf O O O O O O O O O Hf Hf Hf O O O Hf O O O Hf O O Hf Hf Hf O O Hf O O Hf O O Hf O Hf O O O Dy O Dy Mo O O O O O Mo O O Mo O Mo O O O O Mo O Mo O O O O", "tags": "10001011111010010011000010101010111011110000100001011100011010100010011012111211221212221212222112122111222112121122222121111112121121222211112211111111111111111111111111111", "positions_angstrom": [[10.184, 0.058, 9.727], [2.773, 7.508, 5.91], [5.548, 6.995, 6.714], [3.584, 1.217, 7.655], [2.362, 1.982, 10.033], [3.217, 6.475, 8.42], [10.336, 4.998, 10.434], [3.698, 2.197, 14.932], [3.888, 10.436, 9.996], [4.44, 10.113, 11.502], [8.28, 2.545, 9.035], [2.497, 7.604, 7.509], [4.026, 4.768, 11.769], [8.548, 8.969, 5.752], [0.393, 4.509, 6.488], [0.227, 9.145, 11.874], [6.854, 7.806, 7.226], [10.115, 5.268, 8.851], [3.653, 1.341, 9.273], [4.751, 8.548, 11.302], [9.142, 8.653, 8.322], [6.147, 5.694, 5.952], [2.276, 0.732, 5.522], [8.913, 0.657, 7.289], [0.975, 3.931, 10.826], [10.33, 0.14, 5.145], [4.372, 6.705, 20.301], [8.212, 4.478, 7.196], [10.066, 0.045, 11.349], [4.796, 1.503, 5.372], [8.974, 4.368, 11.001], [2.027, 4.667, 6.442], [3.059, 6.836, 9.961], [8.549, 10.417, 11.864], [4.999, 2.189, 9.606], [0.05, 9.358, 8.742], [5.292, 3.751, 9.373], [4.038, 4.43, 10.179], [5.863, 0.278, 11.864], [2.26, 7.677, 12.071], [6.69, 4.342, 6.653], [7.545, 0.778, 5.028], [4.416, 7.71, 5.758], [2.776, 3.269, 6.032], [7.264, 0.648, 11.209], [5.593, 3.934, 7.795], [2.401, 5.958, 5.474], [9.656, 5.201, 7.304], [9.346, 6.672, 6.693], [7.514, 2.224, 11.487], [8.824, 0.057, 5.757], [1.494, 2.464, 11.332], [0.908, 7.878, 11.14], [0.916, 8.264, 9.583], [1.202, 10.078, 5.85], [2.55, 5.073, 7.93], [4.798, 6.534, 8.074], [0.169, 6.394, 11.309], [3.117, 4.884, 17.467], [6.364, 1.635, 5.786], [6.597, 4.283, 10.142], [6.475, 1.238, 7.368], [7.885, 3.348, 10.411], [3.366, 1.736, 6.139], [7.773, 1.135, 8.351], [0.888, 9.844, 7.44], [3.724, 7.361, 11.346], [8.456, 7.984, 7.018], [6.737, 3.186, 5.54], [2.638, 4.961, 12.672], [7.307, 0.246, 9.619], [1.851, 8.677, 5.256], [4.94, 3.095, 20.83], [4.687, 2.092, 24.546], [2.22, 2.46, 12.792], [8.234, 3.131, 20.783], [1.226, 10.139, 20.565], [2.936, 0.944, 24.97], [7.588, 2.074, 18.753], [6.381, 9.903, 21.33], [2.934, 10.009, 23.442], [6.439, 10.008, 23.441], [2.994, 4.208, 21.056], [4.687, 3.345, 22.964], [4.824, 1.664, 19.186], [6.439, 8.635, 24.911], [9.937, 8.634, 24.922], [8.198, 8.597, 22.959], [0.728, 9.365, 18.892], [2.935, 6.196, 24.971], [9.246, 7.471, 19.954], [4.687, 0.62, 23.155], [9.934, 4.754, 23.447], [8.186, 5.873, 23.151], [6.438, 0.943, 24.969], [1.147, 4.12, 18.997], [10.108, 5.749, 19.54], [4.686, 7.342, 24.542], [5.204, 4.921, 17.036], [1.179, 8.596, 22.959], [8.189, 3.347, 22.962], [9.865, 9.892, 21.343], [9.935, 9.8, 16.56], [6.565, 2.107, 21.145], [1.186, 0.624, 23.153], [2.933, 4.756, 23.449], [4.685, 5.87, 23.156], [1.059, 3.089, 20.836], [6.294, 4.579, 21.374], [6.438, 3.384, 24.917], [9.852, 2.062, 20.598], [8.189, 0.623, 23.15], [1.351, 6.463, 20.201], [6.961, 5.242, 15.918], [1.186, 3.345, 22.966], [2.932, 8.636, 24.91], [6.436, 6.195, 24.969], [8.189, 2.09, 24.544], [6.436, 4.757, 23.446], [6.43, 5.88, 19.843], [4.688, 8.595, 22.959], [8.103, 7.755, 16.464], [5.093, 4.368, 19.119], [8.108, 8.965, 20.818], [7.924, 9.232, 18.743], [1.819, 2.146, 16.88], [9.978, 4.533, 21.307], [8.188, 7.342, 24.542], [6.227, 0.173, 16.986], [9.932, 3.382, 24.92], [6.368, 8.645, 17.483], [2.911, 5.657, 19.47], [1.183, 7.344, 24.543], [1.986, 1.448, 20.38], [9.933, 6.191, 24.971], [9.937, 10.004, 23.444], [9.936, 0.939, 24.972], [1.184, 5.871, 23.155], [4.809, 8.646, 20.79], [10.228, 3.858, 16.777], [3.023, 9.556, 21.251], [9.724, 8.402, 18.04], [2.936, 3.385, 24.922], [1.186, 2.09, 24.548], [8.15, 4.795, 19.484], [5.729, 2.984, 16.819], [4.39, 4.85, 15.113], [0.902, 6.07, 13.841], [4.701, 3.629, 12.703], [2.254, 0.624, 14.205], [3.115, 8.129, 16.352], [6.022, 6.561, 17.955], [7.289, 6.938, 13.802], [2.298, 7.102, 15.167], [1.798, 4.266, 15.062], [10.336, 6.555, 17.719], [1.398, 3.783, 17.009], [4.672, 6.22, 11.958], [6.701, 7.479, 20.913], [6.103, 1.658, 17.956], [0.114, 0.23, 14.047], [9.531, 9.553, 14.84], [3.376, 10.338, 12.656], [7.907, 9.95, 14.583], [2.822, 7.502, 17.954], [2.555, 9.769, 16.024], [3.437, 3.721, 14.15], [9.486, 5.335, 14.549], [8.121, 6.358, 15.138], [4.885, 8.107, 16.059], [9.974, 7.843, 14.361], [5.104, 9.064, 18.889], [0.252, 1.466, 11.655]]}, "structure_after_r2SCAN": {"cell_angstrom": [10.5, 10.5, 30.0], "elements": "O Si Si O O Si Si O O Si O O Si O O O O O Si O O O O O O O O O Si O O Si O O O Si Si O O O Si O O O Si O O Si O O Si Si Si O Si O O O O Si O O Si Si Si O Si Si O O O O Hf Hf O Hf Hf O O O Hf Hf O O O O O O O O O O Hf O O O Hf Hf Hf O O O O O O Hf O Hf O O O O O O O O O Hf Hf Hf O O O Hf O O O Hf O O Hf Hf Hf O O Hf O O Hf O O Hf O Hf O O O Dy O Dy Mo O O O O O Mo O O Mo O Mo O O O O Mo O Mo O O O O", "tags": "10001011111010010011000010101010111011110000100001011100011010100010011012111211221212221212222112122111222112121122222121111112121121222211112211111111111111111111111111111", "positions_angstrom": [[10.192, 0.05, 9.737], [2.773, 7.508, 5.91], [5.548, 6.995, 6.714], [3.584, 1.217, 7.655], [2.351, 1.918, 10.026], [3.217, 6.475, 8.42], [10.354, 4.93, 10.426], [4.022, 1.881, 14.702], [3.91, 10.396, 9.984], [4.448, 10.051, 11.493], [8.277, 2.54, 9.031], [2.497, 7.604, 7.509], [4.103, 4.698, 11.702], [8.548, 8.969, 5.752], [0.393, 4.509, 6.488], [0.188, 9.058, 11.855], [6.854, 7.806, 7.226], [10.115, 5.268, 8.851], [3.659, 1.305, 9.276], [4.772, 8.49, 11.271], [9.142, 8.653, 8.322], [6.147, 5.694, 5.952], [2.276, 0.732, 5.522], [8.913, 0.657, 7.289], [0.948, 3.826, 10.858], [10.33, 0.14, 5.145], [4.692, 6.035, 20.183], [8.212, 4.478, 7.196], [10.065, -0.016, 11.362], [4.796, 1.503, 5.372], [8.971, 4.347, 10.989], [2.027, 4.667, 6.442], [3.054, 6.812, 9.959], [8.543, 10.372, 11.859], [5.001, 2.161, 9.603], [0.05, 9.358, 8.742], [5.297, 3.718, 9.359], [4.038, 4.427, 10.101], [5.862, 0.237, 11.848], [2.275, 7.607, 12.071], [6.69, 4.342, 6.653], [7.545, 0.778, 5.028], [4.416, 7.71, 5.758], [2.776, 3.269, 6.032], [7.266, 0.611, 11.206], [5.593, 3.934, 7.795], [2.401, 5.958, 5.474], [9.656, 5.201, 7.304], [9.346, 6.672, 6.693], [7.527, 2.186, 11.486], [8.824, 0.057, 5.757], [1.512, 2.36, 11.361], [0.918, 7.813, 11.135], [0.914, 8.248, 9.581], [1.202, 10.078, 5.85], [2.55, 5.073, 7.93], [4.798, 6.534, 8.074], [0.229, 6.309, 11.278], [3.388, 4.262, 17.372], [6.364, 1.635, 5.786], [6.589, 4.245, 10.149], [6.475, 1.238, 7.368], [7.882, 3.322, 10.421], [3.366, 1.736, 6.139], [7.773, 1.135, 8.351], [0.888, 9.844, 7.44], [3.742, 7.308, 11.345], [8.456, 7.984, 7.018], [6.737, 3.186, 5.54], [2.744, 4.776, 12.599], [7.312, 0.235, 9.609], [1.851, 8.677, 5.256], [5.275, 2.399, 20.716], [5.032, 1.372, 24.43], [2.312, 2.285, 12.774], [8.561, 2.463, 20.655], [1.568, 9.453, 20.469], [3.281, 0.223, 24.854], [7.896, 1.517, 18.593], [6.724, 9.206, 21.22], [3.279, 9.289, 23.326], [6.784, 9.287, 23.325], [3.327, 3.515, 20.94], [5.031, 2.624, 22.848], [5.171, 1.008, 19.055], [6.784, 7.915, 24.795], [10.282, 7.914, 24.806], [8.542, 7.876, 22.843], [1.071, 8.718, 18.774], [3.279, 5.476, 24.855], [9.595, 6.807, 19.828], [5.032, -0.1, 23.039], [10.279, 4.034, 23.331], [8.531, 5.152, 23.035], [6.782, 0.222, 24.853], [1.446, 3.427, 18.854], [10.439, 5.089, 19.412], [5.031, 6.622, 24.426], [5.473, 4.295, 16.901], [1.523, 7.876, 22.843], [8.534, 2.626, 22.846], [10.207, 9.198, 21.229], [10.127, 9.247, 16.51], [6.905, 1.424, 21.013], [1.53, -0.097, 23.037], [3.278, 4.035, 23.333], [5.03, 5.149, 23.04], [1.379, 2.405, 20.718], [6.632, 3.887, 21.239], [6.783, 2.664, 24.801], [10.173, 1.389, 20.459], [8.533, -0.097, 23.034], [1.692, 5.773, 20.086], [7.224, 4.58, 15.771], [1.53, 2.625, 22.85], [3.277, 7.915, 24.794], [6.781, 5.474, 24.853], [8.533, 1.37, 24.428], [6.781, 4.036, 23.33], [6.754, 5.195, 19.705], [5.032, 7.874, 22.843], [8.405, 7.116, 16.357], [5.396, 3.705, 18.994], [8.449, 8.271, 20.722], [8.244, 8.557, 18.653], [2.042, 1.618, 16.509], [10.314, 3.854, 21.181], [8.533, 6.622, 24.426], [6.585, -0.449, 16.884], [10.277, 2.662, 24.804], [6.666, 8.029, 17.414], [3.251, 4.958, 19.385], [1.528, 6.623, 24.427], [2.321, 0.768, 20.29], [10.278, 5.47, 24.855], [10.282, 9.284, 23.328], [10.281, 0.219, 24.856], [1.529, 5.151, 23.039], [5.143, 7.961, 20.688], [10.465, 3.325, 16.67], [3.369, 8.876, 21.141], [10.059, 7.772, 17.942], [3.281, 2.665, 24.806], [1.53, 1.369, 24.432], [8.49, 4.156, 19.359], [5.953, 2.36, 16.65], [4.62, 4.498, 15.018], [1.118, 5.765, 13.761], [4.83, 3.501, 12.514], [2.382, 0.36, 14.369], [3.45, 7.681, 16.223], [6.309, 5.923, 17.829], [7.513, 6.379, 13.705], [2.606, 6.711, 15.013], [2.034, 3.909, 14.992], [10.703, 5.936, 17.606], [1.637, 3.248, 16.853], [4.702, 6.164, 11.933], [7.029, 6.79, 20.77], [6.419, 1.061, 17.802], [0.257, -0.047, 14.096], [9.753, 9.134, 14.774], [3.384, 10.221, 12.649], [8.109, 9.426, 14.508], [3.152, 6.953, 17.769], [2.857, 9.341, 15.963], [3.642, 3.411, 14.011], [9.772, 4.874, 14.457], [8.332, 5.768, 15.038], [5.218, 7.635, 15.924], [10.261, 7.491, 14.194], [5.398, 8.438, 18.792], [0.257, 1.388, 11.71]]}, "notes_on_the_results": {"known_limit": "Where our DFT code holds a lanthanide's 4f shell in the core, it uses pslibrary's PAW files with an added f projector. That projector was set by agreement with VASP, so a repeat in VASP isn't wholly independent. "}, "run_times": ["melt and quench of 2 cells with the learned potential PET-MAD, 64 runs (173 atoms): 3,286 to 8,444 s each on 4 vCPUs (AMD EPYC, Intel Xeon).", "r²SCAN relaxation in our DFT code, 126 runs (173 atoms): 131 to 970 s each on 16 vCPUs (AMD EPYC, Intel Xeon).", "HSE06 single point in our DFT code, 4 runs (173 atoms): 811 to 1,374 s each on 16 vCPUs (AMD EPYC, Intel Xeon)."]}